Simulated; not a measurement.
{"formula": "MgCuGa2", "space_group": "Cmcm", "property": "relaxed structure and formation energy", "method": {"name": "r²SCAN", "program": "dft", "known_error": "On alloys and other crystals with few anions or none in our tests, it missed measured formation enthalpies by 0.05 eV per atom and volumes by 1.5% on average. Its competing phases and elements may have used one too. Put on one zero, their energies agreed within 0.13 meV per atom in nine of ten, but about one magnetic run in fifty ended in another state."}, "notes": ["A learned potential took the relaxation's first steps, and DFT finished it. No distortion of lower symmetry was looked for, except any that an order of spins or orbitals brings, so the crystal may be unstable against one.", "The hull is built from a list of measured and predicted phases of these elements, in the same method. Most of those were relaxed by a learned potential and then loosely by DFT, which in a few left the potential's cell as it was.", "In our tests the cohesive energies of 22 transition metals missed by 0.4 eV per atom on average, and a compound carries its elements' errors in proportion.", "The states at the Fermi level are averaged over about 0.1 eV.", "The formation energy is relative to hcp Mg, fcc Cu and α-Ga.", "Our list of phases has no other structure of this formula, so none was compared."], "values": {"formation_energy_eV_per_atom": -0.188, "energy_above_hull_meV_per_atom": 0, "cohesive_energy_eV_per_atom": 3.01, "band_gap_eV": 0.0, "states_at_fermi_level_per_eV_per_atom": 0.19, "unenhanced_sommerfeld_coefficient_mJ_per_K2_per_mol_of_atoms": 0.45, "density_g_per_cm3": 5.93, "volume_Å3_per_atom": 15.91, "magnetic_order": "none", "dimensions_of_bonding": 3, "is_polar": false, "nearest_neighbours_Å": {"Cu–Ga": 2.48, "Mg–Cu": 2.66}, "neighbours": {"Mg": "3 Cu (1 at 2.66 and 2 at 2.84 Å) and 10 Ga (4 at 2.95, 2 at 3.01 and 4 at 3.11 Å)", "Cu": "6 Ga (2 at 2.48 and 4 at 2.52 Å) and 3 Mg (1 at 2.66 and 2 at 2.84 Å)", "Ga": "3 Cu (1 at 2.48 and 2 at 2.52 Å), 4 Ga (2 at 2.64 and 2 at 3.02 Å) and 5 Mg (2 at 2.95, 1 at 3.01 and 2 at 3.11 Å)"}, "shortest_distances_of_other_pairs_Å": {"Mg–Mg": 3.63, "Cu–Cu": 3.99}, "lowest_mixture_of_other_formulas": [{"formula": "Mg2Ga5", "space_group": "I4/mmm", "share_of_atoms": 0.389, "formation_energy_eV_per_atom": -0.137, "structure_is_from": "the Materials Project"}, {"formula": "Mg2Cu6Ga5", "space_group": "Pm-3", "share_of_atoms": 0.361, "formation_energy_eV_per_atom": -0.191, "structure_is_from": "the Materials Project"}, {"formula": "MgCuGa", "space_group": "Cmcm", "share_of_atoms": 0.25, "formation_energy_eV_per_atom": -0.224, "structure_is_from": "our own calculations"}], "energy_above_that_mixture_meV_per_atom": -10}, "structure": {"cell": {"a": 4.058, "b": 9.305, "c": 6.741}, "sites": [["Mg", "4c", 0, 0.0727, 0.25], ["Cu", "4c", 0, 0.7866, 0.25], ["Ga", "8f", 0, 0.3635, 0.0544]], "relaxed_in": "r²SCAN", "before_relaxation": {"source": "a calculated one from the Alexandria database", "space_group": "Cmcm", "cell": {"a": 3.974, "b": 9.38, "c": 7.142}, "sites": [["Mg", "4c", 0, 0.0682, 0.25], ["Cu", "4c", 0, 0.7815, 0.25], ["Ga", "8f", 0, 0.3609, 0.0516]]}}, "notes_on_the_results": {"notes": ["The relaxed crystal is itself among the listed phases, one built by analogy with a form of MgCuAl₂.", "No moments survive from a start with parallel spins."]}, "run_times": {"relaxation_and_ground_state": ["The learned potential PET-MAD, first guess at the structure, which DFT may not use (8 atoms): 15 s on 4 vCPUs (AMD EPYC).", "r²SCAN single point, 4 runs (8 atoms): from 9 s (240 k-points, light settings) to 23 s (800 k-points) on 4 vCPUs (AMD EPYC), summing to 59 s.", "r²SCAN relaxation, 2 runs (8 atoms, 5 steps): 13 s (288 k-points) and 13 s (800 k-points) on 16 vCPUs (AMD EPYC).", "r²SCAN single point with band energies (8 atoms, 400 k-points, bands at 295 k-points): 10 s on 16 vCPUs (AMD EPYC).", "Together these used 15 vCPU-minutes."]}}